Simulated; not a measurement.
{"formula": "K2C2O4·H2O", "space_group": "C2/c", "property": "electric field gradients and quadrupole couplings", "method": {"name": "r²SCAN", "program": "dft", "known_error": "In our tests on 74 crystals, 83 quadrupole couplings of various elements lay typically 10% from the measured ones, and within 25% four times in five, though small ones can be far off."}, "notes": ["The gradients are for atoms at rest. Vzz is the tensor's principal value of largest size. A coupling is the size of eQVzz/h, for the isotope's tabulated quadrupole moment Q (Stone, IAEA, INDC(NDS)-0833, 2021). A site's number counts its element's sites in the structure's order.", "Our tests had no ²H. Where water or a CH₃, NH₃ or NH₄ group turns, a measured coupling is an average, and can be far smaller.", "The remaining notes are on the crystal's structure and ground state.", "The gap in r²SCAN is typically 20 to 30% too narrow, by our tests."], "caution": "Some of these results are doubtful; see the notes after them.", "structure": {"cell": {"a": 8.907, "b": 6.318, "c": 10.511, "beta": 109.75}, "sites": [["K", "8f", 0.1365, 0.1603, 0.1346], ["H", "8f", 0.0354, 0.4168, 0.691], ["C", "8f", 0.2302, 0.3244, 0.5523], ["O", "4e", 0, 0.4891, 0.25], ["O", "8f", 0.1167, 0.2665, 0.5904], ["O", "8f", 0.1857, 0.0139, 0.4084]], "relaxed_in": "r²SCAN", "starting_structure": "a calculated one from the Materials Project"}, "values": {"sites": {"K": {"Vzz_1e21_V_per_m2": -1.04, "asymmetry": 0.92, "Vzz_axis": "at 33° to its shortest bond (to O)", "isotope": "39K", "quadrupole_coupling_size_MHz": 1.52, "highest_NQR_line_MHz": 0.862}, "H": {"Vzz_1e21_V_per_m2": 3.23, "asymmetry": 0.12, "isotope": "2H", "quadrupole_coupling_size_MHz": 0.223, "highest_NQR_line_MHz": 0.174}, "C": {"Vzz_1e21_V_per_m2": 3.88, "asymmetry": 0.22}, "O1": {"Vzz_1e21_V_per_m2": -12.4, "asymmetry": 0.88, "isotope": "17O", "quadrupole_coupling_size_MHz": 7.7, "highest_NQR_line_MHz": 2.08}, "O2": {"Vzz_1e21_V_per_m2": -13.0, "asymmetry": 0.46, "isotope": "17O", "quadrupole_coupling_size_MHz": 8.07, "highest_NQR_line_MHz": 2.33}, "O3": {"Vzz_1e21_V_per_m2": -13.9, "asymmetry": 0.3, "isotope": "17O", "quadrupole_coupling_size_MHz": 8.63, "highest_NQR_line_MHz": 2.54}}}, "ground_state": {"method": "r²SCAN", "program": "dft", "energy_above_hull_meV_per_atom": 46, "magnetic_order": "none"}, "notes_on_the_results": {"notes": ["Where the asymmetry is near 1, Vzz's sign and axis say little."]}, "run_times": {"this_property": ["r²SCAN single point with electric field gradients (22 atoms, 147 k-points): 5 s on 16 vCPUs (AMD EPYC)."]}}